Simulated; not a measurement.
{"material": "P-3m1 TiSe₂(0001) on P4/mbm YB₄(100)", "family": "joints between two conductors", "design": {"substrate": "YB4", "film": "TiSe2", "fit": 1}, "method": "One abrupt interface between two stoichiometric slabs in vacuum, at 0 K, with the film strained to the substrate. Indices are on the axes of each space group's standard setting. Each crystal was relaxed beforehand in r²SCAN+rVV10 in VASP. The learned potential PET-MAD ranked its faces and endings, and with D3 chose the arrangement, and but for magnetic metals and some other magnets set the film's thinning and inner displacements and each slab's far face, which DFT holds as they are. r²SCAN+rVV10 in our DFT code (PAW, 480 eV, dipole correction) relaxed up to 6 Å on each side of the interface, and the same atoms of each slab alone, for up to three pairs of endings. The values are those of the pair with the highest work of separation less the cost of its two cuts, which is the potential's less what the bare slabs gain in DFT.", "check_against_measurements": {"summary": "The works were compared with published values for 30 pairs. The 6 pairs of solid elements, whose values rest on estimated surface energies, were 0.27 J/m² off (root mean square), but the 24 of a metal on a carbide, nitride or boride, mostly measured as liquid drops and then raised by 28% (the median by which the solid metals' calculated surface energies exceed their liquids' measured surface tensions), were 1.3 J/m² too high on average, and their differences hardly beat predicting none (1.15 against 1.26 J/m²). The work functions of 41 faces, nearly all of elements, were 0.31 eV off, and 0.11 eV too low on average. Works between other compounds, and the distance, are unchecked. About a fifth of the library was added after this comparison: most of its magnets, ordered alloys and semimetals, every crystal of over 24 atoms, and those with Pr, Nd or a noble gas.", "properties": {"work of separation": {"bar": "missed, with an error in a change of 1.18 J/m², against a bar of 0.45 and 1.44 for predicting no change", "least_change_taken_as_resolved": "1.45 J/m²"}, "contact potential": {"bar": "missed, with an error in a change of 0.41 eV, against a bar of 0.30 and 0.82 for predicting no change", "least_change_taken_as_resolved": "0.45 eV"}}}, "warnings": ["Nothing tests how far the two crystals would react in time, or whether this interface could be grown. Other faces, endings or oxygen contents can give very different values."], "caution": "Some of these results are doubtful; see the notes after them.", "substrate": {"formula": "YB4", "space_group": "P4/mbm", "lattice_lengths_A": [7.096, 7.096, 4.013], "face": "(100)", "cells_in_the_ending": 1, "outer_planes_before_relaxing": "YB, B at 0.7 Å, B₃ at 1.2 Å, B at 1.6 Å", "on_the_relaxed_bare_face": "each element's outermost atom lies at a depth of 0.0 Å for B and 0.0 Å for Y", "bare_work_function_eV": 3.77}, "film": {"formula": "TiSe2", "space_group": "P-3m1", "lattice_lengths_A": [3.546, 3.546, 6.074], "face": "(0001)", "cells_in_the_ending": 1, "outer_planes_before_relaxing": "Se, Ti at 1.5 Å", "on_the_relaxed_bare_face": "each element's outermost atom lies at a depth of 0.0 Å for Se and 1.5 Å for Ti", "note": "The lattice lengths are the unstrained crystal's, and the bare levels the strained film's.", "bare_work_function_eV": 5.48}, "fit": "8 cells of TiSe₂(0001) on 3 of YB₄(100), with [11-20] along [010], in 85.4 Å² and 168 atoms; the film is strained by +0.1% and −2.0% in the plane and +1.3% along its normal", "values": {"work_of_separation_J_per_m2": 1.29, "shortest_distance_across_A": 2.01, "contact_potential_eV": 1.71}, "standard_errors": {}, "definitions": {"work_of_separation_J_per_m2": "The energy to part the interface into two relaxed slabs, with the film still strained.", "shortest_distance_across_A": "The shortest distance between an atom of the substrate and one of the film.", "contact_potential_eV": "The film's work function less the substrate's, on the bare faces that join."}, "search": ["the learned potential PET-MAD, with D3's dispersion, relaxed 32 placings, and has a work of separation of 1.40 J/m² for this one", "YB₄ ends, before relaxing and in one cell of its face, in YB, B at 0.7 Å, B₃ at 1.2 Å, B at 1.6 Å", "TiSe₂ ends, before relaxing and in one cell of its face, in Se, Ti at 1.5 Å"], "other_endings": [], "bonding": "shortest distance across 2.01 Å (Se–B, the film's atom first); contacts within 1.17 times their covalent radii and 0.7 Å of both atoms' shortest: Se–B 4.7 per nm² at 2.01–2.33 Å, Se–Y 4.7 per nm² at 2.69–3.23 Å", "structure": {"cell_A": [[0.0, 7.096, 0.0], [-12.04, 0.0, 0.0], [0.0, 0.0, 38.4]], "symbols": "Y B B B B B B B B Y Y B B B B B B B B Y Y B B B B B B B B Y Y B B B B B B B B Y Y B B B B B B B B Y Y B B B B B B B B Y Y B B B B B B B B Y Y B B B B B B B B Y Y B B B B B B B B Y Y B B B B B B B B Y Y B B B B B B B B Y Y B B B B B B B B Y Se Ti Se Se Ti Se Se Ti Se Se Ti Se Se Ti Se Se Ti Se Se Ti Se Se Ti Se Se Ti Se Se Ti Se Se Ti Se Se Ti Se Se Ti Se Se Ti Se Se Ti Se Se Ti Se", "substrate_atoms": 120, "positions_from_the_learned_potential_A": [[-8.03, 1.33, 7.1], [-6.02, 3.12, 7.08], [-6.02, 6.42, 7.87], [-6.02, 4.75, 7.91], [-7.21, 3.53, 8.26], [-4.83, 3.53, 8.26], [-6.02, 2.28, 8.65], [-6.02, 0.6, 8.94], [-6.02, 3.78, 9.55], [-8.03, 5.74, 9.56], [-8.03, 2.27, 10.55], [-6.02, 0.26, 10.63], [-6.02, 4.18, 11.22], [-6.02, 5.85, 11.59], [-4.82, 0.0, 11.85], [-7.22, 0.0, 11.85], [-6.02, 1.25, 12.13], [-6.02, 2.93, 12.47], [-6.02, 6.82, 13.1], [-8.03, 4.84, 13.15], [-8.03, 1.29, 14.11], [-6.02, 3.27, 14.15], [-6.02, 6.48, 14.78], [-6.03, 4.8, 15.1], [-7.22, 3.56, 15.4], [-4.82, 3.55, 15.4], [-6.03, 2.31, 15.68], [-6.07, 0.62, 16.05], [-6.02, 3.85, 16.62], [-8.03, 5.82, 16.72], [-8.02, 2.2, 17.64], [-6.07, 0.26, 17.74], [-6.01, 4.24, 18.31], [-6.03, 5.89, 18.74], [-4.81, 0.03, 18.89], [-7.21, 0.05, 19.12], [-5.99, 1.3, 19.2], [-5.98, 2.92, 19.23], [-5.87, 7.01, 20.2], [-8.0, 4.56, 20.16], [-4.02, 1.33, 7.1], [-2.01, 3.12, 7.08], [-2.01, 6.42, 7.87], [-2.01, 4.75, 7.91], [-3.2, 3.53, 8.26], [-0.82, 3.53, 8.26], [-2.01, 2.28, 8.65], [-2.01, 0.6, 8.94], [-2.01, 3.78, 9.55], [-4.01, 5.74, 9.56], [-4.01, 2.27, 10.55], [-2.01, 0.26, 10.63], [-2.01, 4.18, 11.22], [-2.01, 5.85, 11.59], [-0.81, 0.0, 11.85], [-3.2, 0.0, 11.85], [-2.01, 1.25, 12.13], [-2.01, 2.93, 12.47], [-2.01, 6.82, 13.1], [-4.01, 4.84, 13.15], [-4.01, 1.29, 14.11], [-2.01, 3.27, 14.15], [-2.01, 6.48, 14.78], [-2.0, 4.79, 15.13], [-3.2, 3.55, 15.4], [-0.81, 3.55, 15.4], [-2.01, 2.3, 15.65], [-2.0, 0.62, 16.0], [-2.01, 3.78, 16.64], [-4.06, 5.83, 16.64], [-3.99, 2.23, 17.64], [-2.0, 0.22, 17.65], [-2.0, 4.11, 18.35], [-2.0, 5.81, 18.58], [-0.81, 7.06, 18.89], [-3.2, 7.06, 18.87], [-2.01, 1.17, 19.17], [-2.0, 2.82, 19.46], [-2.01, 6.77, 20.06], [-3.98, 4.82, 20.05], [-0.0, 1.33, 7.1], [-10.04, 3.12, 7.08], [-10.03, 6.42, 7.87], [-10.03, 4.75, 7.91], [-11.23, 3.53, 8.26], [-8.85, 3.53, 8.26], [-10.04, 2.28, 8.65], [-10.04, 0.6, 8.94], [-10.04, 3.78, 9.55], [-0.0, 5.74, 9.56], [-0.0, 2.27, 10.55], [-10.03, 0.26, 10.63], [-10.03, 4.18, 11.22], [-10.03, 5.85, 11.59], [-8.84, 0.0, 11.85], [-11.23, 0.0, 11.85], [-10.03, 1.25, 12.13], [-10.03, 2.93, 12.47], [-10.03, 6.82, 13.1], [0.0, 4.84, 13.15], [0.0, 1.29, 14.11], [-10.03, 3.27, 14.15], [-10.03, 6.48, 14.78], [-10.03, 4.8, 15.11], [-11.23, 3.55, 15.4], [-8.84, 3.56, 15.4], [-10.03, 2.31, 15.68], [-9.99, 0.62, 16.06], [-10.03, 3.85, 16.63], [-11.99, 5.83, 16.65], [-0.01, 2.22, 17.64], [-9.99, 0.25, 17.75], [-10.03, 4.25, 18.32], [-10.01, 5.89, 18.76], [-8.84, 0.05, 19.14], [-11.24, 0.03, 18.92], [-10.06, 1.3, 19.21], [-10.06, 2.92, 19.23], [-10.17, 7.03, 20.23], [-0.05, 4.78, 20.07], [-9.03, 4.02, 31.32], [-10.03, 2.24, 29.79], [-8.01, 2.25, 28.26], [-9.06, 3.99, 25.47], [-9.91, 2.18, 23.86], [-7.97, 2.27, 22.24], [-6.02, 2.25, 31.32], [-7.02, 0.46, 29.79], [-5.0, 0.47, 28.26], [-5.81, 2.26, 25.31], [-6.98, 0.6, 23.91], [-5.17, 0.37, 22.07], [-9.03, 0.47, 31.32], [-10.03, 5.78, 29.79], [-8.01, 5.8, 28.26], [-9.01, 0.46, 25.43], [-10.08, 5.79, 24.01], [-8.01, 5.86, 22.55], [-6.02, 5.79, 31.32], [-7.02, 4.01, 29.79], [-5.0, 4.02, 28.26], [-5.95, 5.83, 25.38], [-7.07, 3.95, 23.99], [-5.24, 3.96, 22.24], [-3.01, 4.02, 31.32], [-4.01, 2.24, 29.79], [-1.99, 2.25, 28.26], [-2.95, 4.06, 25.04], [-3.82, 2.3, 23.52], [-1.92, 2.56, 21.71], [-0.0, 2.25, 31.32], [-1.0, 0.46, 29.79], [-11.02, 0.47, 28.26], [-0.01, 2.26, 25.22], [-0.94, 0.78, 23.45], [-10.8, 0.34, 22.14], [-3.01, 0.47, 31.32], [-4.01, 5.78, 29.79], [-1.99, 5.8, 28.26], [-2.95, 0.5, 24.97], [-4.2, 5.8, 23.72], [-1.99, 6.03, 21.92], [-0.0, 5.79, 31.32], [-1.0, 4.01, 29.79], [-11.02, 4.02, 28.26], [-0.18, 5.9, 25.08], [-0.87, 3.88, 23.61], [-10.74, 3.97, 22.28]], "relaxed_positions_A": [[-8.03, 1.33, 7.1], [-6.02, 3.12, 7.08], [-6.02, 6.42, 7.87], [-6.02, 4.75, 7.91], [-7.21, 3.53, 8.26], [-4.83, 3.53, 8.26], [-6.02, 2.28, 8.65], [-6.02, 0.6, 8.94], [-6.02, 3.78, 9.55], [-8.03, 5.74, 9.56], [-8.03, 2.27, 10.55], [-6.02, 0.26, 10.63], [-6.02, 4.18, 11.22], [-6.02, 5.85, 11.59], [-4.82, 0.0, 11.85], [-7.22, 0.0, 11.85], [-6.02, 1.25, 12.13], [-6.02, 2.93, 12.47], [-6.02, 6.82, 13.1], [-8.03, 4.84, 13.15], [-8.03, 1.29, 14.11], [-6.02, 3.27, 14.15], [-6.02, 6.48, 14.78], [-6.02, 4.8, 15.11], [-7.21, 3.55, 15.41], [-4.83, 3.55, 15.4], [-6.03, 2.3, 15.68], [-6.05, 0.61, 16.03], [-6.01, 3.86, 16.63], [-8.02, 5.81, 16.71], [-8.02, 2.21, 17.64], [-6.06, 0.27, 17.74], [-6.01, 4.26, 18.3], [-6.03, 5.9, 18.74], [-4.81, 0.04, 18.91], [-7.21, 0.07, 19.13], [-5.98, 1.3, 19.21], [-5.98, 2.93, 19.24], [-5.87, 7.01, 20.21], [-7.98, 4.61, 20.12], [-4.02, 1.33, 7.1], [-2.01, 3.12, 7.08], [-2.01, 6.42, 7.87], [-2.01, 4.75, 7.91], [-3.2, 3.53, 8.26], [-0.82, 3.53, 8.26], [-2.01, 2.28, 8.65], [-2.01, 0.6, 8.94], [-2.01, 3.78, 9.55], [-4.01, 5.74, 9.56], [-4.01, 2.27, 10.55], [-2.01, 0.26, 10.63], [-2.01, 4.18, 11.22], [-2.01, 5.85, 11.59], [-0.81, 0.0, 11.85], [-3.2, 0.0, 11.85], [-2.01, 1.25, 12.13], [-2.01, 2.93, 12.47], [-2.01, 6.82, 13.1], [-4.01, 4.84, 13.15], [-4.01, 1.29, 14.11], [-2.01, 3.27, 14.15], [-2.01, 6.48, 14.78], [-2.01, 4.8, 15.13], [-3.2, 3.55, 15.4], [-0.81, 3.55, 15.4], [-2.01, 2.3, 15.65], [-2.0, 0.62, 15.99], [-2.0, 3.81, 16.64], [-4.04, 5.82, 16.65], [-3.99, 2.23, 17.64], [-2.0, 0.24, 17.66], [-2.0, 4.15, 18.32], [-2.0, 5.84, 18.58], [-0.81, 7.1, 18.93], [-3.2, 7.09, 18.9], [-2.01, 1.21, 19.18], [-2.01, 2.85, 19.44], [-2.02, 6.79, 20.08], [-3.95, 4.83, 20.05], [-0.0, 1.33, 7.1], [-10.04, 3.12, 7.08], [-10.03, 6.42, 7.87], [-10.03, 4.75, 7.91], [-11.23, 3.53, 8.26], [-8.85, 3.53, 8.26], [-10.04, 2.28, 8.65], [-10.04, 0.6, 8.94], [-10.04, 3.78, 9.55], [-0.0, 5.74, 9.56], [-0.0, 2.27, 10.55], [-10.03, 0.26, 10.63], [-10.03, 4.18, 11.22], [-10.03, 5.85, 11.59], [-8.84, 0.0, 11.85], [-11.23, 0.0, 11.85], [-10.03, 1.25, 12.13], [-10.03, 2.93, 12.47], [-10.03, 6.82, 13.1], [0.0, 4.84, 13.15], [0.0, 1.29, 14.11], [-10.03, 3.27, 14.15], [-10.03, 6.48, 14.78], [-10.03, 4.8, 15.11], [-11.23, 3.55, 15.41], [-8.84, 3.55, 15.41], [-10.03, 2.3, 15.69], [-10.0, 0.61, 16.05], [-10.04, 3.86, 16.64], [-12.01, 5.82, 16.66], [-0.03, 2.23, 17.64], [-9.99, 0.28, 17.77], [-10.03, 4.28, 18.32], [-10.02, 5.91, 18.79], [-8.84, 0.07, 19.15], [-11.25, 0.05, 18.95], [-10.06, 1.32, 19.22], [-10.07, 2.94, 19.23], [-10.18, 7.05, 20.25], [-0.08, 4.8, 20.09], [-9.06, 3.99, 31.41], [-10.06, 2.21, 29.87], [-8.04, 2.22, 28.34], [-9.06, 3.96, 25.5], [-9.87, 2.19, 23.91], [-7.97, 2.22, 22.29], [-6.05, 2.22, 31.41], [-7.05, 0.43, 29.87], [-5.03, 0.45, 28.34], [-5.83, 2.22, 25.32], [-7.03, 0.52, 23.97], [-5.18, 0.34, 22.09], [-9.06, 0.45, 31.41], [-10.06, 5.76, 29.87], [-8.04, 5.77, 28.34], [-9.05, 0.41, 25.47], [-10.02, 5.7, 24.0], [-8.0, 5.83, 22.55], [-6.05, 5.77, 31.41], [-7.05, 3.98, 29.87], [-5.03, 3.99, 28.34], [-5.96, 5.78, 25.42], [-7.04, 3.91, 23.99], [-5.27, 3.93, 22.21], [-3.04, 3.99, 31.41], [-4.04, 2.21, 29.87], [-2.02, 2.22, 28.34], [-2.93, 4.07, 25.05], [-3.84, 2.33, 23.56], [-1.95, 2.55, 21.75], [-0.03, 2.22, 31.41], [-1.03, 0.43, 29.87], [-11.05, 0.45, 28.34], [-0.0, 2.21, 25.25], [-1.0, 0.79, 23.5], [-10.82, 0.28, 22.16], [-3.04, 0.45, 31.41], [-4.04, 5.76, 29.87], [-2.02, 5.77, 28.34], [-2.99, 0.48, 24.97], [-4.22, 5.74, 23.72], [-2.01, 6.0, 21.93], [-0.03, 5.77, 31.41], [-1.03, 3.98, 29.87], [-11.05, 3.99, 28.34], [-0.17, 5.87, 25.04], [-0.86, 3.83, 23.62], [-10.72, 3.88, 22.25]], "largest_force_eV_per_A": 0.04}, "notes_on_the_results": {"warnings": ["TiSe₂ has few states at its Fermi level, which its faces, strain or doping can therefore move, and it's calculated without spin–orbit coupling."]}, "run_times": ["structure search with the learned potential PET-MAD and D3 (168 atoms): 284 s on 16 vCPUs (Intel Xeon).", "r²SCAN+rVV10 relaxation of a slab in our DFT code, 3 runs (48 to 168 atoms): 90 to 293 s each on 16 vCPUs (Intel Xeon).", "r²SCAN+rVV10 single point of a slab in our DFT code (168 atoms): 454 s on 60 vCPUs (AMD EPYC).", "r²SCAN+rVV10 single point of a slab in our DFT code, 2 runs (48 to 120 atoms): 115 to 443 s each on 16 vCPUs (Intel Xeon)."]}